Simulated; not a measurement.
{"formula": "Rb3MgH5", "space_group": "I4/mcm", "property": "refractive index and optical absorption", "method": {"name": "r²SCAN by independent particles, moved to HSE06's gap, without excitons, local fields, phonons or spin–orbit coupling", "program": "dft", "known_error": "In our tests on 54 crystals with direct gaps over 1.2 eV, it missed the refractive index measured below the gap by 3% on average, while Abbe numbers were about a quarter too high, and absorption near the edge was often only half the measured."}, "notes": ["The remaining notes are on the crystal's structure and ground state.", "The gap in r²SCAN is typically 20 to 30% too narrow, by our tests."], "structure": {"cell": {"a": 7.886, "c": 12.295}, "sites": [["Rb", "4a", 0, 0, 0.25], ["Rb", "8h", 0.1795, 0.6795, 0], ["Mg", "4b", 0, 0.5, 0.25], ["H", "4c", 0, 0, 0], ["H", "16l", 0.1308, 0.6308, 0.3418]], "relaxed_in": "r²SCAN", "starting_structure": "a calculated one from the Materials Project"}, "values": {"refractive_index_at_long_wavelengths": 1.63, "electronic_permittivity": 2.65, "refractive_index_at_589_nm": 1.67, "refractive_index_at_589_nm_by_polarisation": {"across c": 1.66, "along c": 1.67}, "birefringence_at_long_wavelengths": 0.009, "birefringence_at_589_nm": 0.012, "abbe_number": 22, "onset_of_direct_absorption_at_1_per_μm_eV": 4.16, "onset_above_band_gap_eV": 0.12, "onset_of_direct_absorption_at_10_per_μm_eV": 5.32, "direct_absorption_at_589_nm_per_μm": 0, "efficiency_of_an_ideal_solar_cell_0.5_μm_thick_by_direct_absorption_percent": 0.0}, "ground_state": {"method": "r²SCAN", "program": "dft", "energy_above_hull_meV_per_atom": 15, "magnetic_order": "none"}, "notes_on_the_results": {"notes": ["Every transition is moved up by 0.59 eV, which makes the least direct gap 4.10 eV, as in HSE06. The band gap in HSE06 is 4.04 eV, and without phonons nothing is absorbed between the two.", "The transition across r²SCAN's least direct gap, at Γ, is forbidden or nearly so: its Kane energy 2|p|²/m is under 0.01 eV. The first transition at that point whose mean Kane energy is 1 eV or more lies 0.24 eV higher.", "Up to 11 eV, the mean ε₂, smoothed, has peaks of 3.9 at 6.5 eV and 3.4 at 8.0 eV.", "The onsets share the error of HSE06's gap. In our tests on crystals other than halides to which it gave 4 to 6 eV, HSE06 missed 14 measured band gaps by 0.4 eV on average, nearly always too narrow, and 28 edges of absorption by as much, either way.", "The remaining notes are on the crystal's structure and ground state.", "The crystal's relaxation began in space group P4/ncc with 36 atoms in the primitive cell, and ended within 0.03 Å of the higher symmetry of space group I4/mcm."]}, "run_times": {"this_property": ["HSE06 single point with band energies (18 atoms, 16 k-points, bands at 3 k-points): 14 s on 16 vCPUs (AMD EPYC).", "r²SCAN single point with independent-particle optics, 2 runs (18 atoms, 75 k-points): 13 s (1 k-point for the optics, 38 empty bands) and 2.6 min (73 empty bands) on 4 vCPUs (AMD EPYC).", "Together these used 15 vCPU-minutes."]}}